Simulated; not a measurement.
{"formula": "MgNi2Ga2", "space_group": "P4/mbm", "property": "electric field gradients and quadrupole couplings", "method": {"name": "r²SCAN", "program": "our DFT code", "known_error": "In our tests on 74 crystals, 83 quadrupole couplings of various elements lay typically 10% from the measured ones, and within 25% four times in five, though small ones can be far off."}, "notes": ["The gradients are for atoms at rest. Vzz is the tensor's principal value of largest size. A coupling is the size of eQVzz/h, for the isotope's tabulated quadrupole moment Q (Stone, IAEA, INDC(NDS)-0833, 2021).", "The gradient at Ni is less sure than the known error says. In our repeats of gradients over 0.3 × 10²¹ V/m² that passed our other checks, our DFT code's and VASP's sizes differed by over a quarter at 17 of 48 sites of Ni and 12 of 44 of Ir, against 4% of all others."], "caution": "Some of these results are doubtful; see the notes after them.", "values": {"sites": {"Mg": {"Vzz_1e21_V_per_m2": 2.53, "asymmetry": 0.0, "isotope": "25Mg", "quadrupole_coupling_size_MHz": 12.2, "highest_NQR_line_MHz": 3.65}, "Ni": {"Vzz_1e21_V_per_m2": 1.8, "asymmetry": 0.5, "isotope": "61Ni", "quadrupole_coupling_size_MHz": 7.05, "highest_NQR_line_MHz": 3.67}, "Ga": {"Vzz_1e21_V_per_m2": -3.34, "asymmetry": 0.83, "Vzz_axis": "at right angles to c", "isotope": "69Ga", "quadrupole_coupling_size_MHz": 13.8, "highest_NQR_line_MHz": 7.66}}}, "structure": {"cell": {"a": 6.849, "c": 2.873}, "sites": [["Mg", "2a", 0, 0, 0], ["Ni", "4g", 0.1404, 0.6404, 0], ["Ga", "4h", 0.3457, 0.8457, 0.5]], "relaxed_in": "r²SCAN", "starting_structure": "a calculated one from the Alexandria database"}, "ground_state": {"method": "r²SCAN", "program": "our DFT code", "energy_above_hull_meV_per_atom": 70, "magnetic_order": "none"}, "notes_on_the_results": {"notes": ["By Löwdin's projections, Ga's p orbital along the axis of Vzz holds 0.91 electrons, and the two across it 0.93 each on average. These counts move charge from anions to cations, so they compare only between sites with like neighbours, and to about 0.03 electron. In our tests an imbalance of under 0.2 electron followed the gradient poorly.", "At Mg and Ni, a coarser mesh of k-points may change the gradient by up to a quarter, or by 0.04 × 10²¹ V/m² where it is small.", "Where the asymmetry is near 1, Vzz's sign and axis say little."]}, "run_times": {"this_property": ["Our DFT code, r²SCAN single point with electric field gradients (10 atoms, 2,916 k-points): 27 s on 16 vCPUs (Intel Xeon).", "Our DFT code, r²SCAN single point with electric field gradients (10 atoms, 1,372 k-points): 55 s on 4 vCPUs (Intel Xeon).", "Our DFT code, r²SCAN single point (10 atoms, 600 k-points): 37 s on 4 vCPUs (Intel Xeon).", "Together these used 13 vCPU-minutes."]}}